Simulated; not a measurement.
{"formula": "BaMgRh", "space_group": "P4/nmm", "property": "plasma frequency and Fermi velocity", "method": {"name": "r²SCAN", "program": "The DFT code and BoltzTraP2 26.3.1", "known_error": "In our tests on 28 metals, its plasma frequencies missed the measured ones by 13% in the median and were mostly too high, most of all in the magnets Fe and FeSn, at 1.7 and 2.6 times the measured."}, "notes": ["BoltzTraP2 interpolated the bands from 5456 irreducible k-points. The sums over the Fermi surface are at 300 K, without spin–orbit coupling. The plasma frequency is Drude's, unscreened. All electrons are taken to have one mean free path λ, which isn't calculated. Correlations that make electrons heavier are left out."], "structure": {"origin_choice": 2, "cell": {"a": 4.273, "c": 8.631}, "sites": [["Ba", "2c", 0.25, 0.25, 0.3268], ["Mg", "2a", 0.75, 0.25, 0], ["Rh", "2c", 0.25, 0.25, 0.8034]], "relaxed_in": "r²SCAN", "starting_structure": "a calculated one from the Alexandria database"}, "values": {"plasma_frequency_eV": 3.61, "rms_fermi_velocity_1e5_m_per_s": 4.91, "resistivity_times_mean_free_path_1e-16_ohm_m2": 20.1, "lowest_plasma_frequency_eV": 2.34, "highest_plasma_frequency_eV": 4.1, "resistivity_times_mean_free_path_along_best_axis_1e-16_ohm_m2": 16.4, "resistivity_times_mean_free_path_along_worst_axis_1e-16_ohm_m2": 36.7}, "ground_state": {"method": "r²SCAN", "program": "dft", "energy_above_hull_meV_per_atom": 54, "magnetic_order": "none"}, "notes_on_the_results": {"notes": ["The plasma frequency is 4.10 eV in the ab plane and 2.34 along c, with a root mean square of 3.61. On their own k-mesh, these sums have 0.54 states per eV and atom at the Fermi level.", "The resistivity times λ is 16.4 × 10⁻¹⁶ Ω m² in the ab plane and 36.7 along c, with a harmonic mean of 20.1."]}, "run_times": {"this_property": ["r²SCAN single point with band energies, 2 runs (6 atoms, 294 k-points): 12 s (bands at 60 k-points) and 13 s (bands at 135 k-points) on 4 vCPUs (AMD EPYC).", "r²SCAN single point with band energies, 11 runs (6 atoms, 294 k-points): from 7 s (bands at 320 k-points) to 23 s (bands at 2,048 k-points) on 16 vCPUs (AMD EPYC), summing to 2.4 min.", "BoltzTraP2, band interpolation and Boltzmann transport, 5 runs (6 atoms, 4 bands): from 3 s (60 irreducible k-points) to 28 s (2,048 irreducible k-points) on 4 vCPUs (AMD EPYC), summing to 47 s.", "BoltzTraP2, band interpolation and Boltzmann transport (6 atoms, 4 bands, 5,456 irreducible k-points): 2.4 min on 32 vCPUs (AMD EPYC).", "Together these used 2.0 vCPU-hours."]}}